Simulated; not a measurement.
{"film": "amorphous InGaZnO₄", "defect": "an oxygen vacancy", "method": "Plane-wave PAW DFT in VASP 6.6.1, with the potentials In_d, Ga_d_GW, Zn, O and H, at 450 eV, in a periodic amorphous cell of about 72 metal atoms, made self-consistent at the one k-point (¼, ¼, ¼). Each run begins with a rough one in PBEsol, which in a charged cell gives a BRMIX warning, as it starts from neutral atoms. Every run is a single point at a structure that r²SCAN relaxed in our DFT code, in a cell that a learned potential had quenched. A defect's structure is a minimum from a search about one site. It needn't be the lowest there, nor its charge the stable one. The cell has one defect for about 100 O, and a uniform background cancels any charge. Its O are matched to the perfect film's by the least movement, which also names any vacant site, and a distance from the defect is from the nearest of that site and its H. r²SCAN and LAK are meta-GGAs, and HSE06 is a screened hybrid. A quadrupole coupling, as NMR sees it, is C_Q = eQV_zz/h, where V_zz is the largest principal value in size of the electric field gradient at the nucleus, with the atoms at rest and no spin. η is that tensor's asymmetry, from 0 to 1, and near 1 the sign of C_Q means little. Q is 2.85783 for ²H, −25.58 for ¹⁷O, 772 for ¹¹⁵In, 107 for ⁷¹Ga and 122 for ⁶⁷Zn, in mb (Pyykkö, Mol. Phys. 116, 1328, 2018), the last good to 8%. The cores are frozen, so their polarisation is left out. The atoms described are any H, any hydroxyl's O, the nearest metal to any H on metal and, where electrons are trapped, the nearby metal or pair of metals whose spheres gain most s electrons in r²SCAN. Beside an H, those must also match the metals that hold the electrons in our DFT code. If that leaves no O or no metal, the most changed one is added, which is that within 4 Å whose 1s level the defect moves most, up or down. In, Ga and Zn count as bonded to O within 2.65, 2.35 and 2.5 Å, and to H within 2.45, 2.2 and 2.25, and H to O within 1.3.", "film's_making": "The film is modelled by 8 cubic, periodic and stoichiometric cells of 168 atoms, with no surface and no hydrogen of their own. A learned potential cooled each from a melt, at 10 K/ps from 1,900 to 700 K, at no pressure. r²SCAN relaxed the cells to zero pressure, though a cube keeps a shear stress of about 1 GPa, and aged them: it put a vacancy (neutral, and +2) or a proton at each O, or a hydride beside each metal atom, relaxed, undid that and relaxed again, and kept any form that was over 0.04 eV lower with no O–O or metal–metal bond. A wider search can still find lower ones. A sputtered or ALD film isn't made so, and its structure may differ.", "known_errors": "Against PySCF's r²SCAN with all electrons in 11 small molecules, the gradients at In, Ga and Zn were on average 10 to 12% too small with the usual potentials, and 2 to 4% with semicore ones, which free the next s and p shells. With either they were about 4% too small at O, and 3% too large at H. In four cells of amorphous InGaZnO₄, semicore potentials raised In's by 10%, Ga's by 9% and Zn's by 4%. No value here is corrected for that. In five defects' cells with the usual potentials, a cutoff of 600 eV or four k-points moved an element's in r²SCAN by under 1% on average. No larger cell was tried, and no second code has repeated a film.", "lab_check": "Against seven measured couplings of Zn, Ga and O in crystalline oxides and hydroxides, r²SCAN's median miss was 20%, which misses our bar of 15%, LAK's 20% and HSE06's 18%. r²SCAN's were 20 to 26% too small at three Ga, 43% at the one Zn, and up to 17% too large at three O. With semicore potentials, which we tried afterwards, its median miss was 18%. We found none at In or H, or in a film.", "series": "Quadrupole couplings: oxygen vacancies in amorphous InGaZnO₄", "cell": {"name": "cell 8, site 155", "atoms_with_no_defect": "In24 Ga24 Zn24 O96", "side_Å": 12.92, "film's_density_g/cm³": 5.84}, "charge": "0", "metals_about_the_vacant_site_in_the_perfect_film": "In3Zn", "atoms_within_4_Å_of_the_defect_or_described_below,_by_their_numbers_in_this_cell,_xyz_in_Å": "the vacant site: 0.00 0.00 0.00; In 21: -0.16 0.64 -1.36; In 23: 1.63 -1.21 -0.24; In 8: -2.14 -1.14 0.03; Zn 65: -0.68 0.51 2.33; O 115: -2.30 0.94 -0.81; O 118: -1.29 -1.04 -2.14; O 112: 1.09 -0.38 2.45; O 160: -0.78 -2.70 -0.26; O 150: -0.11 2.76 -0.93; O 96: -1.17 2.24 1.66; Zn 67: 0.51 2.92 1.00; O 108: -2.36 -0.53 2.03; O 89: 2.27 2.05 1.48; O 155: 1.01 0.59 -3.21; O 106: 3.30 -0.19 -1.17; O 102: 1.52 -2.58 -1.99; Ga 31: -0.50 -2.78 -2.24; Zn 69: -2.22 2.84 -0.11; Zn 68: 3.38 1.53 -0.07; O 154: 2.72 -2.42 0.94; Ga 41: 2.33 0.92 2.93; O 86: 2.67 2.35 -1.68", "nuclei": [{"nucleus": "¹⁷O of atom 112", "is": "the most changed O within 4 Å", "neighbours_(and_how_many_O_each_metal_has)": "Ga at 1.86 Å (4 O), Zn at 1.99 Å (4 O), In at 2.14 Å (6 O)", "from_the_defect_Å": 2.71, "in_the_perfect_film": "Ga at 1.84 Å (4 O), Zn at 2.04 Å (5 O), In at 2.13 Å (6 O)", "moved_from_there_Å": 0.18, "in_the_perfect_film_in_r²SCAN": {"C_Q_MHz": 3.48, "η": 0.9}, "C_Q_MHz": {"r²SCAN": 3.66, "LAK": 3.52, "HSE06": 3.8}, "η": {"r²SCAN": 0.59, "LAK": 0.61, "HSE06": 0.59}}, {"nucleus": "¹¹⁵In of atom 21", "is": "a metal with a share of the trapped electrons", "neighbours": "O at 2.16, 2.17, 2.19 and 2.23 Å; nearest metal In at 2.81 Å", "from_the_defect_Å": 1.52, "in_the_perfect_film": "O at 2.12, 2.15, 2.16, 2.16, 2.20 and 2.21 Å; nearest metal Ga at 3.04 Å", "moved_from_there_Å": 0.75, "s_electrons_gained_in_r²SCAN": 0.13, "in_the_perfect_film_in_r²SCAN": {"C_Q_MHz": 126, "η": 0.82}, "C_Q_MHz": {"r²SCAN": -102, "LAK": -108, "HSE06": -110}, "η": {"r²SCAN": 0.91, "LAK": 0.91, "HSE06": 0.9}}, {"nucleus": "¹¹⁵In of atom 23", "is": "a metal with a share of the trapped electrons", "neighbours": "O at 2.01, 2.17 and 2.22 Å; nearest metal In at 2.81 Å", "from_the_defect_Å": 2.04, "in_the_perfect_film": "O at 2.00, 2.06, 2.13 and 2.22 Å; nearest metal Ga at 3.20 Å", "moved_from_there_Å": 0.13, "s_electrons_gained_in_r²SCAN": 0.11, "in_the_perfect_film_in_r²SCAN": {"C_Q_MHz": -340, "η": 0.55}, "C_Q_MHz": {"r²SCAN": -389, "LAK": -401, "HSE06": -412}, "η": {"r²SCAN": 0.28, "LAK": 0.28, "HSE06": 0.28}}], "other_atoms_within_4_Å": {"columns": "the atom (and its neighbours), its distance from the defect in Å, C_Q in MHz in the perfect film in r²SCAN, the same here in r²SCAN, LAK and HSE06, and η here in r²SCAN", "rows": ["In 8 (5 O, was 6 O) 2.42 140 -113 -111 -120 0.80", "Zn 65 (4 O, was 5 O) 2.48 -14.7 22.9 23.3 23.3 0.69", "O 115 (In3Zn) 2.62 -1.91 3.21 2.98 3.39 0.12", "O 118 (In2Ga2) 2.71 2.43 2.07 1.97 2.19 0.34", "O 160 (In2Ga) 2.82 2.89 3.48 3.25 3.72 0.28", "O 150 (InGaZn2) 2.92 3.81 2.76 2.58 2.91 0.57", "O 96 (Zn4) 3.02 3.42 3.33 3.08 3.46 0.13", "Zn 67 (4 O) 3.13 -14.0 -16.4 -16.7 -17.2 0.52", "O 108 (In2Zn2) 3.16 3.76 3.88 3.57 4.12 0.75", "O 89 (GaZn3) 3.40 -2.44 -2.07 -1.98 -2.16 0.85", "O 155 (In2Ga2) 3.41 1.74 2.46 2.31 2.57 0.40", "O 106 (InGaZn) 3.51 -4.22 -3.75 -3.64 -3.88 0.52", "O 102 (In2GaZn) 3.59 -2.94 -3.01 -2.84 -3.18 0.32", "Ga 31 (6 O, was 5 O) 3.61 -21.9 -23.1 -23.4 -23.9 0.03", "Zn 69 (5 O) 3.61 30.7 24.3 24.9 24.8 0.95", "Zn 68 (4 O) 3.71 18.7 21.2 21.6 21.4 0.57", "O 154 (In2Zn) 3.76 5.11 4.80 4.43 5.03 0.59", "Ga 41 (4 O) 3.85 11.1 -10.8 -10.8 -11.2 0.69", "O 86 (Ga2Zn) 3.94 3.82 3.65 3.44 3.76 0.84"]}, "run_times": ["r²SCAN ground state, with core levels and field gradients, in VASP, 2 runs (167 to 168 atoms): 492 to 703 s each on 16 vCPUs (AMD EPYC).", "LAK ground state, with core levels and field gradients, in VASP (167 atoms): 578 s on 16 vCPUs (Intel Xeon).", "HSE06 ground state, with core levels and field gradients, in VASP (167 atoms): 2,010 s on 16 vCPUs (Intel Xeon)."]}